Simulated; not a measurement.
{"formula": "CrRu3", "space_group": "Imm2", "property": "altermagnetism and spin splitting", "method": {"name": "r²SCAN", "program": "dft", "known_error": "Its classing of a given order agreed with a second analysis for all 137 antiferromagnets in our tests, so it is as sure as the calculated order and structure."}, "notes": ["The remaining notes are on the crystal's structure and ground state.", "r²SCAN puts the magnetic metals Cr, Fe and Co too low in energy beside many of their compounds, so one that has been made can seem unstable, most of all where that element is among its competing phases.", "r²SCAN can give a metal moments that are too large, or that the real one lacks, and can choose the wrong order."], "caution": "The crystal's structure or ground state is in some doubt; see the notes after the results.", "values": {"is_altermagnet": false, "largest_spin_moment_within_a_sphere_μB": 2.42}, "structure": {"cell": {"a": 2.692, "b": 8.535, "c": 4.657}, "sites": [["Cr", "2a", 0, 0, 0], ["Ru", "2b", 0, 0.5, 0.0025], ["Ru", "4d", 0, 0.2486, 0.6722]], "relaxed_in": "r²SCAN", "starting_structure": "a calculated one from the Alexandria database"}, "ground_state": {"method": "r²SCAN", "program": "dft", "energy_above_hull_meV_per_atom": 39, "magnetic_order": "antiferromagnetic"}, "notes_on_the_results": {"notes": ["In the calculated order, spins are opposed in all of the Cr–Cr pairs at 2.69 Å. The real crystal's pattern can be another.", "It isn't an altermagnet, since a translation takes one spin's atoms to the other's, which makes the two spins' bands the same at every k-point. None of the orders that were searched is one.", "The remaining notes are on the crystal's structure and ground state.", "In its magnetic order, a distortion strains the crystal by up to 0.4% and shifts atoms by up to 0.04 Å, which is averaged out in the structure that is given."]}}